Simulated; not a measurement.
{"formula": "Sr2Mg3In4", "space_group": "Cmce", "property": "electric field gradients and quadrupole couplings", "method": {"name": "r²SCAN", "program": "dft", "known_error": "In our tests on 74 crystals, 83 quadrupole couplings of various elements lay typically 10% from the measured ones, and within 25% four times in five, though small ones can be far off."}, "notes": ["The gradients are for atoms at rest. Vzz is the tensor's principal value of largest size. A coupling is the size of eQVzz/h, for the isotope's tabulated quadrupole moment Q (Stone, IAEA, INDC(NDS)-0833, 2021). A site's number counts its element's sites in the structure's order.", "Spin–orbit coupling is left out, which can move the gradients at and beside In. In our tests it moved some heavy elements' by next to nothing, and Bi's in Bi₂Se₃ by over half."], "caution": "Some of these results are doubtful; see the notes after them.", "values": {"sites": {"Sr": {"Vzz_1e21_V_per_m2": 2.22, "asymmetry": 0.38, "isotope": "87Sr", "quadrupole_coupling_size_MHz": 16.4, "highest_NQR_line_MHz": 2.69}, "Mg1": {"Vzz_1e21_V_per_m2": 0.43, "asymmetry": 0.76, "isotope": "25Mg", "quadrupole_coupling_size_MHz": 2.06, "highest_NQR_line_MHz": 0.566}, "Mg2": {"Vzz_1e21_V_per_m2": 1.23, "asymmetry": 0.4, "isotope": "25Mg", "quadrupole_coupling_size_MHz": 5.92, "highest_NQR_line_MHz": 1.72}, "In1": {"Vzz_1e21_V_per_m2": 6.88, "asymmetry": 0.04, "Vzz_axis": "at 44° to its shortest bond (to Mg)", "isotope": "115In", "quadrupole_coupling_size_MHz": 129, "highest_NQR_line_MHz": 21.4}, "In2": {"Vzz_1e21_V_per_m2": -6.95, "asymmetry": 0.7, "Vzz_axis": "at 35° to its shortest bond (to Mg)", "isotope": "115In", "quadrupole_coupling_size_MHz": 130, "highest_NQR_line_MHz": 20.7}}}, "structure": {"cell": {"a": 6.575, "b": 17.932, "c": 8.496}, "sites": [["Sr", "8f", 0, 0.1008, 0.397], ["Mg", "4a", 0, 0, 0], ["Mg", "8e", 0.25, 0.2651, 0.25], ["In", "8e", 0.25, 0.4322, 0.25], ["In", "8f", 0, 0.1701, 0.008]], "relaxed_in": "r²SCAN", "starting_structure": "a calculated one from the Alexandria database"}, "ground_state": {"method": "r²SCAN", "program": "dft", "energy_above_hull_meV_per_atom": 68, "magnetic_order": "none"}, "notes_on_the_results": {"notes": ["By Löwdin's projections, In1's p orbital along the axis of Vzz holds 0.70 electrons, and the two across it 0.90 each on average; In2's p orbital along the axis of Vzz holds 1.09 electrons, and the two across it 0.88 each on average. These counts move charge from anions to cations, so they compare only between sites with like neighbours, and to about 0.03 electron. In our tests such counts followed large changes of a gradient, but not always those of about 10%.", "At Sr, Mg1 and Mg2, a coarser mesh of k-points may change the gradient by up to a quarter, or by 0.04 × 10²¹ V/m² where it is small."]}, "run_times": {"this_property": ["r²SCAN single point with electric field gradients, 2 runs (18 atoms): 14 s (420 k-points) and 15 s (200 k-points) on 16 vCPUs.", "r²SCAN single point (18 atoms, 200 k-points): 12 s on 16 vCPUs (AMD EPYC).", "Together these used 11 vCPU-minutes."]}}